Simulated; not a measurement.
{"formula": "GeVTe3", "space_group": "P-1", "property": "surface energy and work function", "of": {"face": "(0 1 -2)", "termination": "Te, with Ge at 0.81 Å beneath it as cut"}, "method": {"name": "r²SCAN+rVV10 on a slab", "program": "dft", "known_error": "In our r²SCAN tests on four faces of Fe and Ni, work functions were 0.25 to 1.0 eV too low, and Fe's mean surface energy matched measurement; other magnets' are untested."}, "notes": ["The slab was started in the crystal's magnetic order, and no other was tried at the face.", "The surface stress is rough: in our test on one face of a metal, it went from 0.8 to 1.9 N/m with the mesh and the thickness.", "Layers, chains or molecules can stay where the learned potential left them, with forces under the limit, so the outer atoms' moves are unsure.", "The moments are sizes, for each element's outermost atoms, however deep those lie. Each is within a sphere whose radius is about 0.4 of its atom's shortest bond, so a change in that bond at the face changes the value by that alone.", "The cut breaks 2.8 Ge–Te (2.57 Å), 2.8 V–Te (2.82 Å) and 1.4 Ge–Ge (2.39 Å) bonds per nm², for the two new faces together.", "The slab is bare and stoichiometric. A learned potential (PET-OMat) chose its cut and starting positions, from which r²SCAN+rVV10 relaxed it. A reconstruction may have been missed, and no other thickness was tried.", "The values leave out spin–orbit coupling.", "The remaining notes are on the crystal's structure and ground state.", "r²SCAN+rVV10 can give a metal moments that are too large, or that the real one lacks, and can choose the wrong order."], "caution": "Some of these results are doubtful; see the notes after them.", "values": {"surface_energy_J_per_m2": 0.4, "work_function_eV": 4.96, "tensile_surface_stress_averaged_over_directions_N_per_m": 0.4, "outer_atoms_move_out_from_slab_middle_A": {"Te": 0.0}, "moment_within_spheres_of_topmost_atoms_μB": {"V": 1.58}, "their_moment_within_spheres_in_the_crystal_μB": {"V": 1.99}}, "structure": {"cell": {"a": 6.874, "b": 6.901, "c": 7.894, "alpha": 116.16, "beta": 90.18, "gamma": 119.18}, "sites": [["Ge", "2i", 0.0592, 0.1176, 0.1755], ["V", "2i", 0.3403, 0.6597, 0.0033], ["Te", "2i", 0.0807, 0.5321, 0.2529], ["Te", "2i", 0.2745, 0.189, 0.7381], ["Te", "2i", 0.4509, 0.1668, 0.2498]], "relaxed_in": "r²SCAN+rVV10", "starting_structure": "a calculated one from the Alexandria database", "slab": {"atoms": 60, "thickness_A": 11.7, "surface_cell": {"a": 12.52, "b": 12.65, "gamma": 113.8}}}, "ground_state": {"method": "r²SCAN+rVV10", "program": "dft", "energy_above_hull_meV_per_atom": 44, "magnetic_order": "antiferromagnetic", "kind_of_order_is_decided_in_this_method": false}, "notes_on_the_results": {"notes": ["Relaxing forms new Ge–Te bonds of 2.63 Å in place of severed ones.", "It moves Ge atoms by up to 1.3 Å, so the values are of a face that has rearranged, and may no longer end as it was cut.", "The remaining notes are on the crystal's structure and ground state.", "The magnetic order is undecided, since the lowest states are too close to rank with confidence.", "The ground state's bands, in r²SCAN+rVV10, touch or overlap only slightly, and that functional can close a real gap.", "Spin–orbit coupling takes the ground state's density of states at the Fermi level from 0.09 to 0.23 per eV per atom."]}, "run_times": {"this_property": ["The learned potential PET-OMat, first guess at the structure, which DFT may not use (20 atoms): 8 s on 4 vCPUs (Intel Xeon).", "The learned potential PET-OMat, screening and relaxations of candidate slabs, 3 runs (at most 96 atoms): from 62 s (1 face) to 3.8 min (15 faces) on 16 vCPUs, summing to 6.3 min.", "r²SCAN+rVV10 relaxation in a fixed cell, 3 runs (spin-polarised, cell with vacuum): from 2.6 min (60 atoms, 9 k-points, 6 steps) to 6.2 min (40 atoms, 18 k-points, 8 steps) on 16 vCPUs, summing to 13 min.", "r²SCAN+rVV10 single point, 6 runs (spin-polarised): from 84 s (20 atoms, 408 k-points) to 3.6 min (20 atoms, 400 k-points) on 16 vCPUs, summing to 14 min.", "r²SCAN+rVV10 single point with band energies (40 atoms, 40 k-points, bands at 17 k-points, spin-polarised, cell with vacuum): 2.3 min on 16 vCPUs (AMD EPYC).", "Together these used 9.6 vCPU-hours.", "These runs were for 3 cuts of its faces together."]}}